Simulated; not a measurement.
{"formula": "Zn2InAsO6", "space_group": "C2/c", "property": "elastic stiffness", "method": {"name": "r²SCAN, from the stresses under strains of about 1% with the atoms relaxed, at 0 K", "program": "dft", "known_error": "In our tests of r²SCAN on semiconductors and insulators without moments, the bulk modulus was typically 6% from the measured one (167 crystals), and the shear modulus 4%, mostly too high (57)."}, "notes": ["The constants are the independent ones, in Voigt's notation, with x along a and y in the plane of a and b.", "The first three moduli are a polycrystal's, as Hill's means of Reuss's and Voigt's bounds, and they give the sound speeds and the Debye temperature. The hydrostatic bulk modulus is a single crystal's, in the limit of zero pressure. The minimum conductivity is Cahill's estimate of what vibrations alone would carry in the same solid fully disordered, at high temperature, and isn't the crystal's.", "An elastically stable crystal can still have unstable vibrations.", "The remaining notes are on the crystal's structure and ground state.", "The gap of an oxide of Zn, Cd, In or tetravalent Sn in r²SCAN is often half the real one."], "structure": {"cell": {"a": 9.449, "b": 9.029, "c": 5.34, "beta": 97.03}, "sites": [["Zn", "8f", 0.1768, 0.0937, 0.2956], ["In", "4e", 0, 0.4096, 0.25], ["As", "4e", 0, 0.7735, 0.25], ["O", "8f", 0.1026, 0.2453, 0.0578], ["O", "8f", 0.1126, 0.3956, 0.6337], ["O", "8f", 0.1236, 0.0983, 0.6407]], "relaxed_in": "r²SCAN", "starting_structure": "a calculated one from the Alexandria database"}, "values": {"bulk_modulus_GPa": 161, "shear_modulus_GPa": 58.4, "young_modulus_GPa": 156, "poisson_ratio": 0.34, "elastically_stable": true, "elastic_constants_GPa": {"C11": 206, "C12": 92.9, "C13": 108, "C22": 284, "C23": 137, "C33": 330, "C44": 91.6, "C55": 54.3, "C66": 25.0, "C15": -2.0, "C25": 15.6, "C35": -26.6, "C46": 5.2}, "density_g_per_cm3": 6.12, "hydrostatic_bulk_modulus_GPa": 156, "bulk_modulus_bounds_GPa": [156, 166], "shear_modulus_bounds_GPa": [50.5, 66.3], "universal_anisotropy_index": 1.6, "bulk_over_shear_modulus": 2.75, "young_moduli_along_x_y_z_GPa": [160, 202, 223], "linear_compressibilities_along_x_y_z_per_TPa": [3.42, 1.84, 1.17], "longitudinal_sound_speed_km_per_s": 6.25, "transverse_sound_speed_km_per_s": 3.09, "mean_sound_speed_km_per_s": 3.47, "debye_temperature_K": 460, "minimum_lattice_thermal_conductivity_W_per_m_K": 1.4}, "ground_state": {"method": "r²SCAN", "program": "dft", "energy_above_hull_meV_per_atom": 50, "magnetic_order": "none"}, "run_times": {"this_property": ["r²SCAN relaxation in a fixed cell for the elastic constants, 9 runs (20 atoms, 90 k-points): from 9 s (1 step) to 20 s (5 steps) on 16 vCPUs (AMD EPYC), summing to 2.5 min."]}}